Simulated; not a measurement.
{"series": "Pt through openings in monolayer 1H-MoS₂", "what_changes": "the opening", "about": "These values are gathered from the members' own records, and the series may have further members that aren't given here. A pair of members is compared in the methods that have both. The methods disagree on it if two put it in opposite orders, each by more than any stated margin, and it's otherwise too close to tell if one is within that margin. Signs are counted likewise. A percentage is null where the mean size is within the margin. Agreement between methods doesn't show that they're right.", "quantities": [{"quantity": "the barrier for one neutral atom to pass through, from where it lands on the upper face (0 where it falls into the opening; a low one can hide a deep trap, as it leaves out the energy to get away), in eV", "methods_and_checks": ["Plane-wave PAW DFT in our DFT code, on a neutral, free-standing sheet. r²SCAN+rVV10 (in TaS₂ and NbS₂, rev-vdW-DF2) relaxed the minima and paths, which the learned potential PET-MAD-S 1.6 proposed, and the other functionals are single points at its structures. The barriers are unchecked, as we found no measured one for a metal's passage through a known opening. Against related measurements, mostly on supported sheets or bulk crystals, r²SCAN+rVV10 missed two of our marks. Taking a top under the free atom's energy plus 0.3 eV as passable, it gave 4 of 5 reported outcomes (3 of them inferred with DFT's help), but not the only one that was blocked, Au at bilayer silica. For K on graphene it gave a binding 46% (0.46 eV) stronger, and a height just over 7% lower, than those on graphite, against marks of 25% and 7%. It met our marks on 6 bond lengths in graphene's holes (1.2% off on average; 4 are EXAFS fits of N-doped carbon powders) and on adatoms' sites and magnetism (5 of 6 right, but not Co's site). The search can miss a lower path or minimum. A second one, with other random starts and twice the effort, moved 5 of 58 random cases' barriers by over 0.1 eV: one down by 0.4 eV (53%), and four up by 8 to 14%. Another learned potential led DFT to a barrier over 0.1 eV lower in 2 of 27 (by 4 to 5%), and to such a deeper minimum in 1 of 28 (by 7% of its binding). Cells about twice as large moved 10 barriers by 0.05 eV on average (1.5% of their mean, but 45% of the smallest), and their binding energies by up to 7%, though the cases that depend most on the k-mesh weren't among them. In 4 cases VASP, on the same structures, differed by up to 0.02 eV in the barrier (at most 8%) and up to 0.13 eV in the binding energy (29% of that one)."], "members": [{"member": "Nb in place of one Mo", "r²SCAN+rVV10": 3.92, "HSE06+rVV10": 3.57, "rev-vdW-DF2": 3.96, "RPBE": 4.34}, {"member": "O in place of both S atoms of one column", "r²SCAN+rVV10": 3.75, "HSE06+rVV10": 3.22, "rev-vdW-DF2": 3.84, "RPBE": 4.31}, {"member": "O in place of one S of the upper face", "r²SCAN+rVV10": 4.67, "HSE06+rVV10": 4.21, "rev-vdW-DF2": 4.71, "RPBE": 5.17}, {"member": "Re in place of one Mo", "note": "The top is a crossing of two electronic states, and not a smooth saddle. Other functionals would put that crossing elsewhere, so their single points there are probably too low.", "r²SCAN+rVV10": 3.63, "HSE06+rVV10": 3.19, "rev-vdW-DF2": 3.77, "RPBE": 4.16}, {"member": "a 21.8° tilt boundary of pentagons and heptagons, with Mo–Mo bonds", "note": "In r²SCAN+rVV10 the opening holds the atom 2.3 eV more tightly than the perfect sheet does, so getting away costs more than passing.", "r²SCAN+rVV10": 1.6, "HSE06+rVV10": 1.36, "rev-vdW-DF2": 1.63, "RPBE": 1.75}, {"member": "a 21.8° tilt boundary of pentagons and heptagons, with S–S bonds", "note": "A trap lies on the path, out of which the atom has to climb about 1.8 eV in r²SCAN+rVV10, more than the barrier from above. In r²SCAN+rVV10 the opening holds the atom 3.0 eV more tightly than the perfect sheet does, so getting away costs more than passing.", "r²SCAN+rVV10": 1.08, "HSE06+rVV10": 1.07, "rev-vdW-DF2": 0.96, "RPBE": 1.06}, {"member": "no defect", "r²SCAN+rVV10": 4.61, "HSE06+rVV10": 4.2, "rev-vdW-DF2": 4.68, "RPBE": 5.1}, {"member": "one Mo vacancy", "note": "From above the atom can stop at a height of 0.5 Å, but a way that never rises more than 0.1 eV above that leads on to a minimum that is 0.86 eV lower, in r²SCAN+rVV10 on the coarser k-mesh. So that minimum is taken as the landing. In r²SCAN+rVV10 the opening holds the atom 5.6 eV more tightly than the perfect sheet does, so getting away costs more than passing.", "r²SCAN+rVV10": 0.15, "HSE06+rVV10": 0.16, "rev-vdW-DF2": 0.11, "RPBE": 0.13}, {"member": "one S vacancy in the upper face", "note": "In r²SCAN+rVV10 the cell's moment is 0 μB at the upper landing and 2 at the top, so the barrier assumes that the spin changes freely on the way.", "r²SCAN+rVV10": 5.72, "HSE06+rVV10": 5.45, "rev-vdW-DF2": 5.76, "RPBE": 5.88}, {"member": "two S vacancies, one in each face and as close as they can be", "r²SCAN+rVV10": 2.71, "HSE06+rVV10": 2.66, "rev-vdW-DF2": 2.74, "RPBE": 3.07}, {"member": "two neighbouring S vacancies in the upper face", "r²SCAN+rVV10": 4.22, "HSE06+rVV10": 4.03, "rev-vdW-DF2": 4.26, "RPBE": 4.47}, {"member": "a vacancy of one Mo and three of its S neighbours (cut from the upper face)", "note": "A trap lies on the path, out of which the atom has to climb about 1.2 eV in r²SCAN+rVV10, more than the barrier from above. On the way from below the atom meets a trap, out of which it has to climb about 1.9 eV in r²SCAN+rVV10, more than the barrier from that side. A negative barrier means that those single points put the top's structure under the landing's, so that they show no barrier at that structure. In r²SCAN+rVV10 the opening holds the atom 3.8 eV more tightly than the perfect sheet does, so getting away costs more than passing.", "r²SCAN+rVV10": 0.05, "HSE06+rVV10": -0.02, "rev-vdW-DF2": 0.06, "RPBE": 0.1}, {"member": "two neighbouring empty S columns", "note": "In r²SCAN+rVV10 the opening holds the atom 2.5 eV more tightly than the perfect sheet does, so getting away costs more than passing.", "r²SCAN+rVV10": 1.45, "HSE06+rVV10": 1.41, "rev-vdW-DF2": 1.51, "RPBE": 1.87}, {"member": "three empty S columns about one ring", "note": "In r²SCAN+rVV10 the cell's moment is 2 μB at the upper landing and 0 at the top, so the barrier assumes that the spin changes freely on the way. In r²SCAN+rVV10 the opening holds the atom 3.3 eV more tightly than the perfect sheet does, so getting away costs more than passing.", "r²SCAN+rVV10": 0.79, "HSE06+rVV10": 0.82, "rev-vdW-DF2": 0.7, "RPBE": 1.1}, {"member": "a vacancy of one Mo and all its six S neighbours", "note": "From above the atom relaxes as far as it does from below, so no barrier was found on the way in. What holds it back is the depth of its minimum. In r²SCAN+rVV10 the opening holds the atom 4.8 eV more tightly than the perfect sheet does, so getting away costs more than passing. ", "r²SCAN+rVV10": 0.0}], "agreement": {"margin": 0.1, "all methods": {"on_each_member's_sign": {"agree": 13, "disagree": 0, "too_close_to_tell": 1}, "on_each_pair's_order": {"agree": 85, "disagree": 1, "too_close_to_tell": 5}}, "HSE06+rVV10 against r²SCAN+rVV10": {"on_each_member's_sign": {"agree": 13, "disagree": 0, "too_close_to_tell": 1}, "on_each_pair's_order": {"agree": 87, "disagree": 0, "too_close_to_tell": 4}, "mean_difference": -0.216, "mean_absolute_difference_as_percent_of_the_mean_size": 8.1, "mean_absolute_difference_in_changes_between_members_as_percent_of_their_mean_size": 10.6}, "rev-vdW-DF2 against r²SCAN+rVV10": {"on_each_member's_sign": {"agree": 13, "disagree": 0, "too_close_to_tell": 1}, "on_each_pair's_order": {"agree": 88, "disagree": 0, "too_close_to_tell": 3}, "mean_difference": 0.0243, "mean_absolute_difference_as_percent_of_the_mean_size": 2.2, "mean_absolute_difference_in_changes_between_members_as_percent_of_their_mean_size": 3.4}, "RPBE against r²SCAN+rVV10": {"on_each_member's_sign": {"agree": 13, "disagree": 0, "too_close_to_tell": 1}, "on_each_pair's_order": {"agree": 86, "disagree": 1, "too_close_to_tell": 4}, "mean_difference": 0.297, "mean_absolute_difference_as_percent_of_the_mean_size": 11.1, "mean_absolute_difference_in_changes_between_members_as_percent_of_their_mean_size": 11.0}}}, {"quantity": "the atom's binding energy in the deepest minimum that was found at the opening with the sheet's atoms in their places, from the free atom (positive where it binds), in eV", "methods_and_checks": ["Plane-wave PAW DFT in our DFT code, on a neutral, free-standing sheet. r²SCAN+rVV10 (in TaS₂ and NbS₂, rev-vdW-DF2) relaxed the minima and paths, which the learned potential PET-MAD-S 1.6 proposed, and the other functionals are single points at its structures. The barriers are unchecked, as we found no measured one for a metal's passage through a known opening. Against related measurements, mostly on supported sheets or bulk crystals, r²SCAN+rVV10 missed two of our marks. Taking a top under the free atom's energy plus 0.3 eV as passable, it gave 4 of 5 reported outcomes (3 of them inferred with DFT's help), but not the only one that was blocked, Au at bilayer silica. For K on graphene it gave a binding 46% (0.46 eV) stronger, and a height just over 7% lower, than those on graphite, against marks of 25% and 7%. It met our marks on 6 bond lengths in graphene's holes (1.2% off on average; 4 are EXAFS fits of N-doped carbon powders) and on adatoms' sites and magnetism (5 of 6 right, but not Co's site). The search can miss a lower path or minimum. A second one, with other random starts and twice the effort, moved 5 of 58 random cases' barriers by over 0.1 eV: one down by 0.4 eV (53%), and four up by 8 to 14%. Another learned potential led DFT to a barrier over 0.1 eV lower in 2 of 27 (by 4 to 5%), and to such a deeper minimum in 1 of 28 (by 7% of its binding). Cells about twice as large moved 10 barriers by 0.05 eV on average (1.5% of their mean, but 45% of the smallest), and their binding energies by up to 7%, though the cases that depend most on the k-mesh weren't among them. In 4 cases VASP, on the same structures, differed by up to 0.02 eV in the barrier (at most 8%) and up to 0.13 eV in the binding energy (29% of that one)."], "members": [{"member": "Nb in place of one Mo", "r²SCAN+rVV10": 3.52, "HSE06+rVV10": 3.37, "rev-vdW-DF2": 3.49, "RPBE": 2.55}, {"member": "O in place of both S atoms of one column", "note": "In r²SCAN+rVV10 a minimum away from the opening lies 0.34 eV deeper.", "r²SCAN+rVV10": 2.81, "HSE06+rVV10": 2.57, "rev-vdW-DF2": 2.79, "RPBE": 1.88}, {"member": "O in place of one S of the upper face", "r²SCAN+rVV10": 3.12, "HSE06+rVV10": 2.87, "rev-vdW-DF2": 3.09, "RPBE": 2.16}, {"member": "Re in place of one Mo", "note": "In r²SCAN+rVV10 a minimum with an atom of the sheet out of its place lies 0.39 eV deeper. The top is a crossing of two electronic states, and not a smooth saddle. Other functionals would put that crossing elsewhere, so their single points there are probably too low.", "r²SCAN+rVV10": 3.21, "HSE06+rVV10": 2.86, "rev-vdW-DF2": 3.24, "RPBE": 2.34}, {"member": "a 21.8° tilt boundary of pentagons and heptagons, with Mo–Mo bonds", "r²SCAN+rVV10": 5.4, "HSE06+rVV10": 5.28, "rev-vdW-DF2": 5.25, "RPBE": 4.03}, {"member": "a 21.8° tilt boundary of pentagons and heptagons, with S–S bonds", "r²SCAN+rVV10": 6.17, "HSE06+rVV10": 6.39, "rev-vdW-DF2": 5.92, "RPBE": 4.49}, {"member": "no defect", "r²SCAN+rVV10": 3.12, "HSE06+rVV10": 2.88, "rev-vdW-DF2": 3.08, "RPBE": 2.14}, {"member": "one Mo vacancy", "r²SCAN+rVV10": 8.67, "HSE06+rVV10": 9.0, "rev-vdW-DF2": 8.16, "RPBE": 6.91}, {"member": "one S vacancy in the upper face", "r²SCAN+rVV10": 5.8, "HSE06+rVV10": 5.66, "rev-vdW-DF2": 5.68, "RPBE": 4.52}, {"member": "two S vacancies, one in each face and as close as they can be", "r²SCAN+rVV10": 5.5, "HSE06+rVV10": 5.37, "rev-vdW-DF2": 5.42, "RPBE": 4.32}, {"member": "two neighbouring S vacancies in the upper face", "r²SCAN+rVV10": 5.77, "HSE06+rVV10": 5.62, "rev-vdW-DF2": 5.68, "RPBE": 4.54}, {"member": "a vacancy of one Mo and three of its S neighbours (cut from the upper face)", "r²SCAN+rVV10": 6.88, "HSE06+rVV10": 6.69, "rev-vdW-DF2": 6.68, "RPBE": 5.69}, {"member": "two neighbouring empty S columns", "r²SCAN+rVV10": 5.64, "HSE06+rVV10": 5.51, "rev-vdW-DF2": 5.55, "RPBE": 4.46}, {"member": "three empty S columns about one ring", "r²SCAN+rVV10": 6.4, "HSE06+rVV10": 6.04, "rev-vdW-DF2": 6.38, "RPBE": 5.26}, {"member": "a vacancy of one Mo and all its six S neighbours", "r²SCAN+rVV10": 7.94, "HSE06+rVV10": 7.25, "rev-vdW-DF2": 8.06, "RPBE": 7.02}], "agreement": {"margin": 0.1, "all methods": {"on_each_member's_sign": {"agree": 15, "disagree": 0}, "on_each_pair's_order": {"agree": 93, "disagree": 2, "too_close_to_tell": 10}}, "HSE06+rVV10 against r²SCAN+rVV10": {"on_each_member's_sign": {"agree": 15, "disagree": 0}, "on_each_pair's_order": {"agree": 99, "disagree": 1, "too_close_to_tell": 5}, "mean_difference": -0.173, "mean_absolute_difference_as_percent_of_the_mean_size": 4.6, "mean_absolute_difference_in_changes_between_members_as_percent_of_their_mean_size": 11.6}, "rev-vdW-DF2 against r²SCAN+rVV10": {"on_each_member's_sign": {"agree": 15, "disagree": 0}, "on_each_pair's_order": {"agree": 99, "disagree": 0, "too_close_to_tell": 6}, "mean_difference": -0.0987, "mean_absolute_difference_as_percent_of_the_mean_size": 2.2, "mean_absolute_difference_in_changes_between_members_as_percent_of_their_mean_size": 7.2}, "RPBE against r²SCAN+rVV10": {"on_each_member's_sign": {"agree": 15, "disagree": 0}, "on_each_pair's_order": {"agree": 94, "disagree": 1, "too_close_to_tell": 10}, "mean_difference": -1.18, "mean_absolute_difference_as_percent_of_the_mean_size": 22.1, "mean_absolute_difference_in_changes_between_members_as_percent_of_their_mean_size": 14.0}}}]}